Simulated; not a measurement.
{"material": "amorphous Hf₈₅Al₁₅ oxynitride with 35% N", "family": "amorphous high-κ oxides", "design": {"base": "Hf", "second": "Al", "second_percent": 15, "third": null, "third_percent": 0, "fourth": null, "fourth_percent": 0, "nitrogen": 35}, "nominal_atomic_percent": {"Al": 5.69, "Hf": 32.22, "N": 21.73, "O": 40.36}, "method": "One cell of this glass, which learned potentials quenched from the melt and DFT then relaxed. One cell's values scatter about the glass's. Springs kept the hot anions from pairing. So fast a quench leaves more disorder than a real glass has, and the composition may really crystallise or unmix. VASP then calculated the cells in r²SCAN+rVV10 at one k-point, without spin. A cell counts as relaxed if no force is over 0.15 eV/Å. A learned potential proposes how the ions follow a strain or a field, and directions in which it slides are pinned. That can leave one cell's modulus a fifth too high. The moduli are Voigt's averages, an upper bound. Neighbours are counted within 1.32 times the cation's usual distance to its three nearest anions, and their means are over the cations. The mean bond length averages each kind of bond's median. The formation energy is from the elements' crystals and molecules, whose runs had their own cutoff and k-meshes, with no correction. The electrons' responses are plain r²SCAN's. The spectrum is of independent electrons on a finer mesh, with the empty bands raised by HSE06's shift. Tauc's line is fitted where α is 30,000 to 200,000 per cm, and no gap is given where it ends well below the cells' lowest transitions. The index is at 633 nm, from ε∞ in a finite field, with that spectrum's dispersion.", "check_against_measurements": {"summary": "Against measurements on dense films and bulk glasses of oxides and oxynitrides, this method's mean error, and its root-mean-square error in a change, were: density 1% low and 5% (45 cases); Young's modulus 18% low and 21% (29 cases); index 1% high and 3% (34 cases); dielectric constant κ 3% low and 37% (76 cases); Tauc gap 13% low and 23% (31 cases, and 1 with no value). Over amorphous materials of all sorts, they were 1% high and 2% for 50 bond lengths, and 1% high and 13% for 53 coordination numbers. No formation energy or thermal conductivity was compared.", "properties": {"density": {"bar": "met", "least_change_taken_as_resolved": "12%"}, "Young's modulus": {"bar": "missed, with an error in a change of 21% (23% among films), against a bar of 11% and 64% for predicting no change", "least_change_taken_as_resolved": "26%"}, "refractive index": {"bar": "missed, with an error in a change of 4.1% among films, against a bar of 3.5% and 19% for predicting no change", "least_change_taken_as_resolved": "7%"}, "dielectric constant κ": {"bar": "missed, with an error in a change of 37% (45% among films), against a bar of 15% and 90% for predicting no change", "least_change_taken_as_resolved": "57%"}, "Tauc gap": {"bar": "missed, with an error in a change of 23%, against a bar of 9% and 39% for predicting no change", "least_change_taken_as_resolved": "26%"}, "mean bond length": {"bar": "missed, with an error in a change of 2.7% among films, against a bar of 2% and 22% for predicting no change", "least_change_taken_as_resolved": "4%"}, "mean coordination number": {"bar": "missed, with an error in a change of 13% (15% among films), against a bar of 10% and 69% for predicting no change", "least_change_taken_as_resolved": "17%"}}}, "atoms_in_the_cell": {"Al": 6, "Hf": 32, "N": 22, "O": 40}, "density_g_per_cm3": 9.032, "youngs_modulus_gpa": 181.498, "mean_coordination": 5.737, "mean_bond_length_angstrom": 2.091, "formation_energy_ev_per_atom": -2.917, "static_dielectric_constant": 20.681, "refractive_index": 2.287, "tauc_gap_ev": 3.82, "bulk_modulus_gpa": 162.626, "shear_modulus_gpa": 69.063, "electronic_dielectric_constant": 4.982, "hse06_gap_between_levels_at_gamma_ev": 3.391, "failures": [], "structure_from_the_learned_potential": {"cubic_cell_side_angstrom": 10.809, "positions_angstrom": {"Al": [[4.875, 5.337, 10.214], [2.051, 7.429, 5.371], [2.167, 1.286, 5.828], [7.316, 2.177, 6.147], [6.111, 10.42, 4.923], [9.082, 10.204, 5.207]], "Hf": [[2.301, 4.138, 0.667], [7.275, 1.267, 2.616], [9.469, 8.618, 9.778], [3.733, 8.609, 10.735], [9.93, 6.977, 4.503], [5.263, 3.786, 1.983], [7.389, 5.588, 7.672], [9.991, 9.786, 2.249], [6.624, 8.996, 1.411], [10.063, 2.761, 0.931], [6.741, 7.268, 4.362], [10.435, 3.885, 6.286], [3.593, 10.12, 3.012], [3.906, 9.326, 6.28], [4.717, 1.955, 4.413], [9.288, 0.741, 8.332], [4.692, 1.108, 0.067], [2.842, 6.277, 8.385], [4.63, 4.96, 5.214], [3.452, 6.924, 2.873], [8.536, 3.993, 3.621], [1.318, 10.703, 10.646], [8.057, 5.942, 0.727], [1.701, 4.325, 3.86], [10.402, 5.495, 9.191], [4.567, 3.159, 7.832], [0.648, 7.012, 1.037], [7.104, 2.924, 9.861], [1.485, 2.871, 8.727], [6.378, 8.878, 9.028], [0.679, 1.307, 3.334], [0.817, 9.198, 7.555]], "N": [[10.723, 10.357, 9.182], [2.746, 5.893, 4.67], [6.356, 2.078, 0.919], [0.203, 0.689, 1.408], [6.622, 3.155, 3.449], [2.587, 7.83, 7.09], [10.46, 10.56, 4.035], [2.689, 0.92, 4.026], [8.088, 10.273, 1.93], [10.682, 4.981, 4.587], [9.77, 6.703, 10.741], [5.588, 3.034, 6.059], [5.447, 9.856, 10.654], [2.894, 8.553, 4.165], [0.492, 3.761, 10.342], [3.817, 3.64, 3.724], [4.45, 7.01, 9.581], [9.026, 4.464, 1.66], [5.364, 1.92, 9.207], [5.47, 0.309, 3.189], [7.612, 0.576, 5.195], [5.554, 8.732, 5.07]], "O": [[1.548, 6.195, 10.097], [7.778, 2.158, 7.892], [3.111, 10.537, 1.07], [9.361, 5.302, 7.298], [2.421, 7.927, 1.338], [4.679, 0.403, 5.797], [5.938, 4.551, 8.76], [0.057, 8.953, 0.516], [8.68, 3.209, 5.598], [3.341, 4.234, 9.541], [9.885, 10.29, 6.783], [2.299, 9.224, 9.514], [4.738, 8.408, 2.041], [3.993, 5.35, 1.082], [8.374, 4.798, 9.584], [1.069, 4.749, 7.764], [6.307, 4.782, 0.414], [0.371, 7.907, 5.728], [8.039, 10.02, 8.941], [8.497, 8.482, 4.812], [7.544, 8.051, 10.69], [3.742, 2.726, 1.072], [10.456, 7.691, 2.74], [9.295, 2.156, 2.91], [0.987, 2.593, 5.132], [6.292, 5.993, 6.004], [10.695, 2.246, 7.711], [4.999, 9.439, 7.851], [8.918, 1.954, 10.248], [7.542, 7.383, 8.229], [2.797, 2.358, 7.135], [7.315, 7.243, 2.288], [2.072, 10.523, 6.616], [2.326, 1.469, 9.895], [5.244, 6.048, 3.531], [8.247, 5.854, 4.368], [1.701, 5.585, 2.159], [10.558, 7.625, 8.434], [1.106, 3.145, 2.192], [3.851, 5.058, 7.105]]}}, "structure_relaxed_by_dft": {"cubic_cell_side_angstrom": 10.784, "positions_angstrom": {"Al": [[4.856, 5.32, 10.176], [2.034, 7.416, 5.358], [2.175, 1.28, 5.806], [7.297, 2.181, 6.148], [6.097, 10.398, 4.906], [9.056, 10.18, 5.203]], "Hf": [[2.293, 4.125, 0.662], [7.289, 1.254, 2.608], [9.434, 8.602, 9.76], [3.717, 8.582, 10.699], [9.899, 6.953, 4.52], [5.263, 3.79, 1.971], [7.374, 5.561, 7.657], [9.979, 9.726, 2.255], [6.6, 8.98, 1.41], [10.049, 2.76, 0.935], [6.716, 7.25, 4.352], [10.413, 3.876, 6.272], [3.594, 10.076, 3.002], [3.881, 9.321, 6.253], [4.74, 1.969, 4.396], [9.257, 0.743, 8.316], [4.692, 1.097, 0.095], [2.824, 6.265, 8.358], [4.613, 4.968, 5.216], [3.441, 6.89, 2.854], [8.526, 3.985, 3.622], [1.309, 10.67, 10.628], [8.017, 5.94, 0.712], [1.702, 4.298, 3.844], [10.372, 5.506, 9.157], [4.561, 3.141, 7.823], [0.647, 6.984, 1.036], [7.099, 2.923, 9.855], [1.484, 2.87, 8.697], [6.358, 8.851, 8.991], [0.67, 1.3, 3.338], [0.814, 9.179, 7.545]], "N": [[10.682, 10.332, 9.167], [2.73, 5.88, 4.667], [6.353, 2.082, 0.929], [0.192, 0.667, 1.422], [6.608, 3.128, 3.456], [2.576, 7.818, 7.075], [10.44, 10.521, 4.034], [2.699, 0.913, 4.008], [8.09, 10.238, 1.913], [10.638, 4.95, 4.547], [9.738, 6.697, 10.718], [5.584, 3.054, 6.046], [5.441, 9.824, 10.632], [2.853, 8.532, 4.136], [0.485, 3.769, 10.312], [3.807, 3.638, 3.715], [4.462, 7.003, 9.537], [8.981, 4.446, 1.643], [5.363, 1.918, 9.211], [5.478, 0.303, 3.164], [7.593, 0.585, 5.187], [5.511, 8.72, 5.02]], "O": [[1.545, 6.171, 10.083], [7.755, 2.175, 7.888], [3.112, 10.5, 1.052], [9.343, 5.314, 7.259], [2.411, 7.907, 1.328], [4.673, 0.407, 5.77], [5.926, 4.529, 8.737], [0.075, 8.926, 0.514], [8.653, 3.208, 5.599], [3.335, 4.216, 9.511], [9.853, 10.261, 6.776], [2.283, 9.197, 9.478], [4.713, 8.375, 2.021], [3.984, 5.346, 1.074], [8.356, 4.804, 9.547], [1.07, 4.743, 7.737], [6.287, 4.765, 0.394], [0.357, 7.881, 5.74], [8.013, 10.002, 8.922], [8.461, 8.469, 4.792], [7.509, 8.023, 10.665], [3.747, 2.726, 1.078], [10.443, 7.642, 2.751], [9.31, 2.168, 2.931], [0.992, 2.59, 5.122], [6.265, 6.007, 6.005], [10.675, 2.237, 7.682], [4.968, 9.435, 7.836], [8.91, 1.942, 10.235], [7.553, 7.359, 8.216], [2.8, 2.348, 7.113], [7.285, 7.217, 2.275], [2.062, 10.505, 6.604], [2.305, 1.483, 9.887], [5.229, 6.021, 3.514], [8.214, 5.838, 4.365], [1.71, 5.562, 2.156], [10.541, 7.606, 8.428], [1.108, 3.127, 2.162], [3.837, 5.047, 7.099]]}}, "run_times": ["melt and quench on the learned potential PET-MAD-S 1.6 (with VASP's single points, to correct its pressure), 6 runs (98 to 103 atoms): 5,879 to 8,715 s each on 4 vCPUs (AMD EPYC).", "r²SCAN+rVV10 relaxation in VASP, 6 runs (98 to 103 atoms): 468 to 724 s each on 16 vCPUs (AMD EPYC).", "r²SCAN response to a field in VASP, 4 runs (98 to 103 atoms): 779 to 2,021 s each on 16 vCPUs (AMD EPYC, Intel Xeon).", "r²SCAN+rVV10 force constants in VASP, 4 runs (98 to 103 atoms): 661 to 1,135 s each on 16 vCPUs (AMD EPYC).", "r²SCAN+rVV10 elastic constants in VASP, 6 runs (98 to 103 atoms): 848 to 2,129 s each on 16 vCPUs (AMD EPYC, Intel Xeon).", "HSE06 levels in VASP, 4 runs (98 to 103 atoms): 196 to 265 s each on 16 vCPUs (AMD EPYC, Intel Xeon).", "r²SCAN optical spectrum in VASP, 4 runs (98 to 103 atoms): 511 to 925 s each on 16 vCPUs (AMD EPYC, Intel Xeon)."]}